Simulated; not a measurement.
{"formula": "AuAsO4", "space_group": "C2/c", "property": "point defect", "of": {"defect": "As vacancy"}, "method": {"name": "r²SCAN supercell at one k-point, searched from several starting structures in PBEsol, corrected for its size, and set against HSE06's band edges", "program": "VASP 6.6.1, with our DFT code for the band edges and the permittivity, and pydefect 0.10.1 for the correction", "known_error": "This sort of defect wasn't checked systematically, but donors' levels deeper than 0.1 eV were 0.4 eV from measured ones on average, and anion vacancies' 0.6 eV; formation energies were 0.5 eV off for Schottky and Frenkel pairs, nearly all in halides, and a like calculation of neutral oxygen vacancies was 0.8 eV off."}, "notes": ["Charges from +1 to −5 were calculated, in a supercell of 48 atoms whose images lie 9.8 Å apart. There, at one mean-value k-point, away from Γ, VASP relaxed 49 defect structures with PBEsol, and then, with r²SCAN, the best at each charge that the defect held. A relaxation stops, often at its first step in the second functional, once it is predicted to gain under 4 meV more in the first or 8 meV in the second, and that gain is counted. One that runs out of steps may have up to 50 meV left. The size correction (after Kumagai and Oba) uses a static permittivity of 5.1 to 6.9 by axis.", "Each charge's spin was chosen at a k-point that splits degenerate levels, and in PBEsol unless another came close there, so a higher one may be the true one. Only the nearest neighbours are listed, so longer bonds may be left out.", "The remaining notes are on the crystal's structure and ground state.", "In our tests on compounds of Rh, Ir, Pd, Pt or Au with oxygen or a halogen, the gap in r²SCAN was typically 30 to 50% narrower than HSE06's, which may itself be too wide."], "caution": "Some of these results are doubtful; see the notes after them.", "structure": {"cell": {"a": 8.031, "b": 5.879, "c": 7.849, "beta": 96.33}, "sites": [["Au", "4c", 0.25, 0.25, 0], ["As", "4e", 0, 0.0658, 0.25], ["O", "8f", 0.0212, 0.2291, 0.0743], ["O", "8f", 0.1808, 0.0861, 0.7826]], "relaxed_in": "r²SCAN", "starting_structure": "a calculated one from the Materials Project"}, "values": {"stable_charges": null, "transition_levels": null, "formation_energy_with_fermi_level_at_valence_band_top_eV": null, "formation_energy_with_fermi_level_in_mid_gap_eV": null}, "ground_state": {"method": "r²SCAN", "program": "our DFT code", "energy_above_hull_meV_per_atom": 0, "magnetic_order": "none"}, "notes_on_the_results": {"notes": ["The band edges are HSE06's, by our DFT code, 3.7 eV apart. Aligned by the mean electrostatic potential, HSE06's valence-band top lies 0.89 eV below r²SCAN's, and its conduction-band bottom 0.52 eV above r²SCAN's, whose gap is 2.31 eV with the supercell's settings. These values leave out spin–orbit coupling, which widens the ground state's gap by 0.02 eV. Unless it is said below, a deep level stays put while those edges move, so its depth changes by that edge's shift.", "The defect's levels aren't settled, since at a charge of −3, −4 and −5 the whole cell rearranged. Started from the same rearrangement, the perfect supercell gains nothing that matters in PBEsol, so the rearrangement is the defect's own, and reaches too far for this cell.", "The study goes on without counting those runs of the defect, so none of the numbers below is settled. That leaves no calculated state at a charge of −4 and −5, though one there may be stable. It may lie far lower, so any formation energy below may be far too high, and any charge beyond those that were calculated is a guess. As the Fermi level rises through the gap, the defect's charge goes from +1 to 0, then −1, then −3. (+1/0) lies 1.30 eV above the valence-band top and 2.42 eV below the conduction-band bottom. (0/−1) lies 2.26 eV above the valence-band top and 1.45 eV below the conduction-band bottom. (−1/−3) lies 3.51 eV above the valence-band top and 0.21 eV below the conduction-band bottom. It takes more than one electron at once (negative U), and there the charge −2 lies 0.50 eV higher with its hole self-trapped (and its self-interaction taken out).", "At a charge of −3, one O atom nearby moves 1.3 Å, and then has 1 O at 1.38 Å, while 2 other O atoms move 1.0 to 1.2 Å away from the site. At a charge of −1, one O atom nearby moves 1.5 Å, and then has 1 O at 1.38 Å, while one other O atom moves 1.5 Å, and 4 atoms have between them formed 2 O–O bonds of 1.38 Å. At a charge of 0, with one unpaired electron and 83% of the atoms' spin on four O, one O atom nearby moves 1.7 Å, and then has 1 O at 1.35 Å, while one other O atom moves 1.7 Å, and 4 atoms have between them formed 2 O–O bonds of 1.35 Å. At a charge of +1, with two unpaired electrons and 90% of the atoms' spin on four O, one O atom nearby moves 1.7 Å, and then has 1 O at 1.31 Å, while one other O atom moves 1.7 Å, and 4 atoms have between them formed 2 O–O bonds of 1.31 Å.", "Formation energy, not settled: 4.25 eV with the Fermi level in mid-gap (2.95 eV at the valence-band top and 2.38 eV at the conduction-band bottom), with a chemical potential, counted from the element at 0 K, of −3.18 eV for As, in equilibrium with elemental Au and solid As₂O₅ from the Materials Project. By these energies the crystal can't form from O₂ at 1000 K and 1 bar (−1.10 eV for O), so the growth that needs the least of that gas is taken, whether or not it is the best.", "At a charge of −1 the defect can capture a hole from the valence-band top, which frees 2.26 eV. Its luminescence isn't settled, since its levels aren't, so these numbers are only for information. The atoms then move, by 3.0 amu^½ Å in mass-weighted distance, and give 0.46 eV to phonons, so the emission peaks at 1.81 eV. Of that relaxation, 0.15 eV is the correction for the cell's size, mostly for the ions' polarisation beyond it. The motion and its forces are only those within the cell. By the forces that set off that motion, the phonons' mean energy is 61 meV, and so the Huang–Rhys factor is 7.5. That makes the band 0.39 eV wide at half its height in the cold, and 0.43 eV at 300 K. The two states' parabolas cross 1.8 eV up, which is the classical barrier to capture without light. Any error in HSE06's gap passes into these energies.", "At a charge of +1, −1, −3, −4 and −5 at least one starting structure didn't settle, or rearranged the whole cell, and is left out. At a charge of −3 or above, the vacancy's holes can bond the anions around it in many ways. So further starting structures brought those anions together, or moved one towards the empty site. The most promising new structures, if any, were also relaxed in r²SCAN, and count where it finds them clearly lower. A still lower one isn't ruled out. That near the conduction-band bottom, and at so high a charge, (−1/−3) may not lie in the gap at all, given the error of the correction for the cell's size.", "These further numbers aren't settled. States at a charge of −3 and −5 aren't counted, since the whole cell rearranged. If they are counted, then by r²SCAN's own states, at +1, 0, −1, −2, −3 and −5, without the trapped one, (−1/−3) lies 0.44 eV below the conduction-band bottom, and the uncounted state at a charge of −5 misses being stable by 3.30 eV."]}, "run_times": {"this_property": ["Our DFT code, r²SCAN single point (12 atoms, 48 k-points): 9 s on 4 vCPUs (AMD EPYC).", "Our DFT code, HSE06 single point with band energies (12 atoms, 48 k-points, bands at 3 k-points): 54 s on 16 vCPUs (AMD EPYC).", "Our DFT code, r²SCAN single point with band energies (12 atoms, 108 k-points, bands at 4 k-points): 12 s on 4 vCPUs (AMD EPYC).", "Our DFT code, r²SCAN DFPT Γ-point phonons, permittivity and Born charges with their ground state (12 atoms, 96 k-points, further k-points of its own for the field's response): 31 s on 16 vCPUs (AMD EPYC).", "pydefect, finite-size charge corrections, 64 runs: 2 to 4 s each on 4 vCPUs, summing to 2.6 min.", "Its runs, timed or not, include those on the perfect crystal, and any on an element, but not those behind its hull of competing phases."]}}